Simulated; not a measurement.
{"formula": "HfGe2F8", "space_group": "C2/m", "property": "Seebeck coefficient against doping and temperature", "of": {"carriers": "holes"}, "method": {"name": "Boltzmann equation at a constant relaxation time, on r²SCAN's bands with spin–orbit coupling and without rVV10", "program": "The DFT code and BoltzTraP2 26.3.1", "known_error": "In our only tests with gaps over 1 eV in r²SCAN, on three oxides and TiCoSb, whose gaps reach 2.2 eV, it fell short of all 14 measured coefficients, typically by a third."}, "notes": ["BoltzTraP2 interpolated the bands from 574 k-points that symmetry leaves distinct, and misses further points near the edges by about 1 meV.", "Each mass is that of one parabolic band with as many holes and the same conductivity or Seebeck coefficient.", "The values without an axis are for grains of all orientations side by side. In so low a symmetry the axes are the conductivity's principal ones, which are found anew at each doping and temperature.", "While one sign of carrier conducts, the coefficient depends on how the relaxation time changes with energy, and not on its length. The second set of values has scattering in proportion to the density of states, which in doped crystals missed measurements by more, nearly always falling short, and sometimes had the wrong sign.", "Doping only moves the Fermi level in the static crystal's bands, which is crude at 10²¹ per cm³. Phonon drag and polarons are left out, and whether the crystal can be so doped or so heated isn't calculated.", "The remaining notes are on the crystal's structure and ground state.", "The gap of a halide in r²SCAN+rVV10 is typically 25 to 35% too narrow, by our tests."], "caution": "Some of these results are doubtful; see the notes after them.", "values": {"net_doping_per_cm3": [1e+18, 1e+19, 1e+20, 1e+21], "seebeck_coefficient_microvolt_per_K": {"300 K": [722, 524, 328, 149], "600 K": [788, 590, 392, 194], "900 K": [814, 615, 416, 216]}, "seebeck_coefficient_with_scattering_by_density_of_states_microvolt_per_K": {"300 K": [639, 442, 251, 99], "600 K": [750, 552, 355, 170], "900 K": [812, 613, 416, 226]}, "seebeck_coefficient_by_axis_microvolt_per_K": {"best conducting": {"300 K": [732, 534, 341, 173], "600 K": [807, 609, 410, 212], "900 K": [830, 631, 433, 232]}, "second": {"300 K": [708, 510, 313, 127], "600 K": [782, 584, 386, 188], "900 K": [806, 608, 409, 209]}, "third": {"300 K": [726, 528, 331, 144], "600 K": [770, 571, 373, 175], "900 K": [796, 597, 399, 198]}}, "conductivity_over_relaxation_time_1e18_per_ohm_m_s": {"300 K": [0.011, 0.11, 1.0, 9.4], "600 K": [0.008, 0.08, 0.79, 7.4], "900 K": [0.0063, 0.063, 0.63, 5.9]}, "conductivity_over_relaxation_time_by_axis_1e18_per_ohm_m_s": {"best conducting": {"300 K": [0.011, 0.11, 1.1, 10], "600 K": [0.0095, 0.095, 0.95, 9.3], "900 K": [0.0082, 0.082, 0.81, 7.8]}, "second": {"300 K": [0.011, 0.11, 1.1, 8.9], "600 K": [0.0074, 0.074, 0.73, 6.7], "900 K": [0.0057, 0.057, 0.56, 5.2]}, "third": {"300 K": [0.01, 0.1, 0.99, 8.9], "600 K": [0.007, 0.07, 0.69, 6.1], "900 K": [0.0051, 0.051, 0.5, 4.6]}}, "fermi_level_below_the_valence_band_top_eV": {"300 K": [-0.15, -0.09, -0.03, 0.05], "600 K": [-0.36, -0.24, -0.12, 0.01], "900 K": [-0.59, -0.41, -0.23, -0.04]}, "conductivity_mass_in_electron_masses": {"300 K": [2.7, 2.7, 2.7, 3.0], "600 K": [3.5, 3.5, 3.6, 3.8], "900 K": [4.5, 4.5, 4.5, 4.8]}, "seebeck_mass_in_electron_masses": {"300 K": [5.9, 5.9, 5.9, 6.0], "600 K": [4.9, 4.9, 4.9, 4.6], "900 K": [4.0, 4.0, 3.9, 3.7]}, "highest_power_factor_over_relaxation_time_1e10_W_per_m_K2_s": {"300 K": 21, "600 K": 28, "900 K": 28}, "doping_at_that_power_factor_per_cm3": {"300 K": 9e+20, "600 K": 1e+21, "900 K": 1e+21}, "seebeck_coefficient_at_that_power_factor_microvolt_per_K": {"300 K": 154, "600 K": 194, "900 K": 216}, "gap_of_these_bands_eV": 5.2}, "structure": {"cell": {"a": 9.212, "b": 7.24, "c": 5.093, "beta": 104.22}, "sites": [["Hf", "2a", 0, 0, 0], ["Ge", "4i", 0.3565, 0, 0.7154], ["F", "4i", 0.1309, 0, 0.7346], ["F", "4i", 0.3843, 0, 0.0846], ["F", "8j", 0.1279, 0.1963, 0.218]], "relaxed_in": "r²SCAN+rVV10", "starting_structure": "a calculated one from the Alexandria database"}, "ground_state": {"method": "r²SCAN+rVV10", "program": "dft", "energy_above_hull_meV_per_atom": 76, "magnetic_order": "none"}, "notes_on_the_results": {"notes": ["The bands have a gap of 5.20 eV, against a gap of 5.23 eV without spin–orbit coupling.", "Within 0.3 eV of their top, the valence bands have maxima at a point near k = (0.75, 0, −0.36) (2 valleys) and at Γ (one valley, 0.02 eV lower). Here k is in the reciprocal axes of the conventional cell. Valleys with a barrier of under 15 meV between them count as one.", "The highest power factor is sought among the dopings of 10¹⁷ to 10²¹ per cm³ that give the coefficient the carriers' own sign, and leave the Fermi level within 0.5 eV of the gap. At 600 and 900 K it is still rising at one of those limits."]}, "run_times": {"this_property": ["r²SCAN single point (11 atoms, 60 k-points): 4 s on 4 vCPUs (Intel Xeon 6975P-C).", "r²SCAN single point (11 atoms, 256 k-points): 6 s on 16 vCPUs (Intel Xeon).", "r²SCAN single point with band energies, 2 runs (11 atoms, 60 k-points): 7 s (bands at 15 k-points) and 10 s (bands at 118 k-points) on 4 vCPUs (Intel Xeon 6975P-C).", "r²SCAN single point with band energies (11 atoms, 60 k-points, bands at 62 k-points): 11 s on 16 vCPUs (Intel Xeon).", "r²SCAN+SOC single point with band energies, 3 runs (11 atoms, 60 k-points): from 19 s (bands at 78 k-points) to 68 s (bands at 263 k-points) on 16 vCPUs, summing to 2.4 min.", "BoltzTraP2, band interpolation and Boltzmann transport (11 atoms, 8 bands, 574 irreducible k-points): 8 s on 4 vCPUs (Intel Xeon).", "BoltzTraP2, band interpolation and search for valleys (11 atoms, 8 bands, 574 irreducible k-points): 6 s on 4 vCPUs (Intel Xeon).", "Together these used 46 vCPU-minutes."]}}